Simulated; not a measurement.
{"formula": "MnPd5Sn3", "space_group": "P6_3/mcm", "property": "plasma frequency and Fermi velocity", "method": {"name": "r²SCAN", "program": "The DFT code and BoltzTraP2 26.3.1", "known_error": "In our tests on 28 metals, its plasma frequencies missed the measured ones by 13% in the median and were mostly too high, most of all in the magnets Fe and FeSn, at 1.7 and 2.6 times the measured."}, "notes": ["BoltzTraP2 interpolated the bands from 952 irreducible k-points. The sums over the Fermi surface are at 300 K, without spin–orbit coupling. The plasma frequency is Drude's, unscreened. All electrons are taken to have one mean free path λ, which isn't calculated. Correlations that make electrons heavier are left out.", "These are the figures of the magnetic order that is given, and can change much with that order.", "The remaining notes are on the crystal's structure and ground state.", "r²SCAN can give a metal moments that are too large, or that the real one lacks, and can choose the wrong order."], "values": {"plasma_frequency_eV": 4.1, "rms_fermi_velocity_1e5_m_per_s": 6.34, "resistivity_times_mean_free_path_1e-16_ohm_m2": 19.8, "lowest_plasma_frequency_eV": 3.9, "highest_plasma_frequency_eV": 4.47, "resistivity_times_mean_free_path_along_best_axis_1e-16_ohm_m2": 15.3, "resistivity_times_mean_free_path_along_worst_axis_1e-16_ohm_m2": 23.2, "spin_polarisation_of_current_percent": 27}, "structure": {"cell": {"a": 7.867, "c": 5.695}, "sites": [["Mn", "2b", 0, 0, 0], ["Pd", "4d", "1/3", "2/3", 0], ["Pd", "6g", 0.3037, 0, 0.25], ["Sn", "6g", 0.6408, 0, 0.25]], "relaxed_in": "r²SCAN", "starting_structure": "a calculated one from the Alexandria database"}, "ground_state": {"method": "r²SCAN", "program": "dft", "energy_above_hull_meV_per_atom": 46, "magnetic_order": "ferromagnetic"}, "notes_on_the_results": {"notes": ["The plasma frequency is 3.90 eV in the ab plane and 4.47 along c, with a root mean square of 4.10.", "The resistivity times λ is 23.2 × 10⁻¹⁶ Ω m² in the ab plane and 15.3 along c, with a harmonic mean of 19.8.", "The mean plasma frequency is 3.27 eV for the majority spin and 2.47 eV for the minority spin, which add in squares. In these sums the two spins have 0.13 and 0.14 states per eV and atom, with root-mean-square velocities of 7.27 and 5.32 × 10⁵ m/s. With one relaxation time, the current's spin polarisation is 27%, in favour of the majority spin."]}, "run_times": {"this_property": ["r²SCAN single point with band energies, 17 runs (18 atoms, 432 k-points, spin-polarised): from 59 s (bands at 35 k-points) to 2.7 min (bands at 160 k-points) on 16 vCPUs (Intel Xeon), summing to 31 min.", "BoltzTraP2, band interpolation and Boltzmann transport, 5 runs (18 atoms): from 6 s (13 bands, 35 irreducible k-points) to 18 s (14 bands, 952 irreducible k-points) on 4 vCPUs (AMD EPYC), summing to 50 s.", "Together these used 8.3 vCPU-hours."]}}